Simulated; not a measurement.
{"formula": "ScTaGe", "space_group": "P4/nmm", "property": "optical response and colour of a metal", "method": {"name": "r²SCAN", "program": "dft", "known_error": "In our tests on 21 metals, its reflectance near 633 nm missed the measured one by 4 percentage points in the median, but by 19 to 28 in copper, TiN and AuAl₂, and in an earlier test by 38 in VN."}, "notes": ["The spectrum is that of independent particles, without local fields or spin–orbit coupling. The free electrons' damping isn't calculated, but taken as 0.1 eV. The transitions between bands are smeared by 0.1 eV, and their lifetimes, which would smooth peaks and dips, are left out.", "A reflectance is a flat surface's at normal incidence, and the colour is that of its mirror reflection in daylight. They and ε are means over polarisations. The film is free-standing and has that mean ε, and the sunlight is AM1.5G. The sphere is far smaller than the wavelength, and a value for a range is a mean over photon energy.", "These are the figures of the magnetic order that is given, and can change much with that order. The plasma energy and colour can be far off if the moments are false.", "The lowest plasmon is taken as the first energy at which ε₁ rises through zero with an ε₂ under 2, or under 5 if that zero is sharp. The strongest peak of energy loss can lie far higher. Over 8 eV ε₁ often grazes zero, so the plasmon can be many eV wide, and another zero could have counted. Its energy hasn't been tested against measurement.", "The remaining notes are on the crystal's structure and ground state.", "r²SCAN can give a metal moments that are too large, or that the real one lacks, and can choose the wrong order."], "values": {"unscreened_plasma_energy_of_free_electrons_eV": 3.73, "least_unscreened_plasma_energy_over_polarisations_eV": 2.42, "polarisation_of_plasmon_and_onset": "across c", "lowest_plasmon_eV": 17.82, "interband_onset_eV": null, "reflectance_percent": {"450 nm": 49, "550 nm": 50, "633 nm": 52, "650 nm": 53}, "permittivity_at_633_nm": {"ε1": 4.1, "ε2": 22}, "interband_ε2": {"0.5 eV": 30, "0.75 eV": 23, "1 eV": 19, "1.25 eV": 19, "1.5 eV": 21, "2 eV": 21, "3 eV": 16, "5 eV": 7.4}, "colour_CIELAB": {"L*": 76, "a*": 1, "b*": 2, "C*": 2}, "sunlight_absorbed_by_an_opaque_piece_percent": 48, "daylight_through_a_10_nm_film_percent": 23, "width_of_hyperbolic_range_eV": 0.0, "absorption_of_a_small_sphere_in_water_um2_per_um3": {"400 to 700 nm": 13, "700 to 1350 nm": 4.9}, "mean_interband_ε2_from_800_to_2500_nm": 22}, "structure": {"origin_choice": 2, "cell": {"a": 3.913, "c": 7.422}, "sites": [["Sc", "2c", 0.25, 0.25, 0.3514], ["Ta", "2a", 0.75, 0.25, 0], ["Ge", "2c", 0.25, 0.25, 0.7367]], "relaxed_in": "r²SCAN", "starting_structure": "a calculated one from the Open Quantum Materials Database"}, "ground_state": {"method": "r²SCAN", "program": "dft", "energy_above_hull_meV_per_atom": 0, "magnetic_order": "ferromagnetic"}, "notes_on_the_results": {"notes": ["The free electrons' plasma energy is 3.73 eV (4.2 across c and 2.4 along c). The plasmon is given for light polarised across c, where the crystal conducts best. That polarisation's ε₁ first rises through zero at 1.07 eV, but with an ε₂ of 24 that is too damped to count as a plasmon. The lowest zero that is sharp, or has little loss, is the plasmon at 17.82 eV.", "Up to 8 eV, the mean ε₂ of the transitions between bands has local peaks of 24 at 1.8 eV and 11 at 5.5 eV. For light polarised across c, the ε₂ of the transitions between bands is already over 1 at 0.3 eV, the lowest energy that is looked at, so no onset is given. A clear window, in which it stays under 1 just above the plasmon, is looked for only where the plasmon lies under 5 eV.", "At 633 nm, depending on the polarisation, it reflects 51% across c and 56% along c, a contrast of 6 points by the unrounded values.", "Between 0.5 and 5 eV, a small sphere of it in water absorbs with its most prominent peak at 4.76 eV, where its cross-section for each volume is 52 μm² per μm³ and ε is −0.83 + 8.3i for the polarisation that absorbs most. The sphere's plasmon needs ε₁ near −3.5 and a small ε₂.", "From 5.48 eV to 7.28 eV, ε₁ is negative for one polarisation and positive for another, and that is the widest of several such stretches. But to count as hyperbolic it has to be larger in size than ε₂ in both, and no such range is 0.05 eV wide. Within that stretch it comes nearest at 6.70 eV, where ε is −2.8 + 10i across c and 2.3 + 8.6i along c."]}, "run_times": {"this_property": ["r²SCAN single point with independent-particle optics (6 atoms, 784 k-points, 54 empty bands, spin-polarised): 38 min on 4 vCPUs (AMD EPYC)."]}}